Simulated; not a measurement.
{"formula": "Ca4Au5In", "space_group": "P4/mmm", "property": "electric field gradients and quadrupole couplings", "method": {"name": "r²SCAN", "program": "dft", "known_error": "These runs use's own PAW data, which differ from the ground state's."}, "notes": ["The gradients are for atoms at rest. Vzz is the tensor's principal value of largest size. A coupling is the size of eQVzz/h, for the isotope's tabulated quadrupole moment Q (Stone, IAEA, INDC(NDS)-0833, 2021). A site's number counts its element's sites in the structure's order.", "Spin–orbit coupling is left out, which can move the gradients at and beside Au and In. In our tests it moved some heavy elements' by next to nothing, and Bi's in Bi₂Se₃ by over half."], "caution": "Some of these results are doubtful; see the notes after them.", "structure": {"cell": {"a": 3.586, "c": 17.781}, "sites": [["Ca", "2g", 0, 0, 0.1027], ["Ca", "2g", 0, 0, 0.3096], ["Au", "1c", 0.5, 0.5, 0], ["Au", "2h", 0.5, 0.5, 0.2045], ["Au", "2h", 0.5, 0.5, 0.4089], ["In", "1b", 0, 0, 0.5]], "relaxed_in": "r²SCAN", "starting_structure": "a calculated one from the Alexandria database"}, "values": {"sites": {"Ca1": {"Vzz_1e21_V_per_m2": -0.35, "asymmetry": 0.0, "isotope": "43Ca", "quadrupole_coupling_size_MHz": 0.346, "highest_NQR_line_MHz": 0.074}, "Ca2": {"Vzz_1e21_V_per_m2": -0.14, "asymmetry": 0.0, "isotope": "43Ca", "quadrupole_coupling_size_MHz": 0.139, "highest_NQR_line_MHz": 0.03}, "Au1": {"Vzz_1e21_V_per_m2": 0.98, "asymmetry": 0.0, "Vzz_axis": "along c", "isotope": "197Au", "quadrupole_coupling_size_MHz": 13.0, "highest_NQR_line_MHz": 6.49}, "Au2": {"Vzz_1e21_V_per_m2": -0.97, "asymmetry": 0.0, "Vzz_axis": "along c", "isotope": "197Au", "quadrupole_coupling_size_MHz": 12.8, "highest_NQR_line_MHz": 6.39}, "Au3": {"Vzz_1e21_V_per_m2": -7.66, "asymmetry": 0.0, "Vzz_axis": "along c (towards a neighbouring Au)", "isotope": "197Au", "quadrupole_coupling_size_MHz": 101, "highest_NQR_line_MHz": 50.6}, "In": {"Vzz_1e21_V_per_m2": -3.27, "asymmetry": 0.0, "isotope": "115In", "quadrupole_coupling_size_MHz": 61.0, "highest_NQR_line_MHz": 10.2}}}, "ground_state": {"method": "r²SCAN", "program": "dft", "energy_above_hull_meV_per_atom": 92, "magnetic_order": "none"}, "notes_on_the_results": {"notes": ["At Au1, a coarser mesh of k-points changes the gradient by 14%.", "At Au2, a coarser mesh of k-points changes the gradient by 18%.", "By Löwdin's projections in the DFT code, Au1's d orbitals hold 9.71 electrons, and dxy + dx²−y² − (dxz + dyz)/2 − dz² is 0.00, with z along the axis of Vzz; Au2's d orbitals hold 9.71 electrons, and dxy + dx²−y² − (dxz + dyz)/2 − dz² is 0.00, with z along the axis of Vzz; Au3's d orbitals hold 9.69 electrons, and dxy + dx²−y² − (dxz + dyz)/2 − dz² is −0.01, with z along the axis of Vzz. These counts move charge from anions to cations, so they compare only between sites with like neighbours, and to about 0.03 electron. A positive imbalance makes Vzz more positive, but uneven p orbitals, which aren't counted, often outweigh it.", "The gradient at Au1, Au2 and Au3 is less sure than the known error says. Those of linear gold(I) were 11 to 38% too small, and those of square-planar gold(III) up to 1.9 mm/s off, most of all where the measured one is near zero.", "At Ca1, Ca2 and In, a coarser mesh of k-points may change the gradient by up to a quarter, or by 0.04 × 10²¹ V/m² where it is small.", "The remaining notes are on the crystal's structure and ground state.", "Spin–orbit coupling takes the ground state's density of states at the Fermi level from 0.58 to 0.46 per eV per atom."]}, "run_times": {"this_property": ["r²SCAN single point with electric field gradients (10 atoms, 1,734 k-points): 91 s on 4 vCPUs (Intel Xeon).", "r²SCAN single point with electric field gradients on a coarser k-mesh as a check (10 atoms, 900 k-points): 37 s on 4 vCPUs (Intel Xeon).", "r²SCAN single point (10 atoms, 392 k-points): 80 s on 4 vCPUs (Intel Xeon).", "Together these used 14 vCPU-minutes."]}}